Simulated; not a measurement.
{"series": "The Au adatom on AuAl (space group P2_1/m)", "what_changes": "the face", "about": "These values are gathered from the members' own records, and the series may have further members that aren't given here. A pair of members is compared in the methods that have both. The methods disagree on it if two put it in opposite orders, each by more than any stated margin, and it's otherwise too close to tell if one is within that margin. Signs are counted likewise. A percentage is null where the mean size is within the margin. Agreement between methods doesn't show that they're right.", "quantities": [{"quantity": "its migration barrier in the easiest direction, in eV", "methods_and_checks": ["Plane-wave DFT, on the structures of each member's meta-GGA, which began from a learned potential's search. PBEsol and RPBE are single points. A migration barrier is the highest saddle of the lowest route found on which the defect advances without end, over the lowest form that has the same atoms, which needn't lie on that route. The faces are bare and relaxed, and are ideal cuts unless a note says otherwise. A plane's energy here is the mean of an ideal cut's two sides, so a single face of another plane can be lower. This method missed its lab check. The main method differed from 11 measured barriers of a metal's own adatom, on faces of Al, Cu, Ir, Rh and W, by 22% on average (9 too high), and gave no value for 1 more. Our limit for passing is 20%. Vacancies, formation energies and compounds' faces are unchecked."], "members": [{"member": "(001)", "note": "Its cell has 78 sites. In r²SCAN the Au adatom on (001) rests at 0 K as Al vacancy, Al adatom and Au adatom, which is 0.03 eV lower, and its barrier counts from there. From the route's own lowest form its barrier is 0.50 eV in r²SCAN. The potential's search left paths untried or unsettled that might be lower. In r²SCAN the Al adatom on (001) forms for under 0.15 eV, so in equilibrium this face wouldn't stay as it was cut. In r²SCAN the Al vacancy on (001) forms for under 0.15 eV, so in equilibrium this face wouldn't stay as it was cut. In r²SCAN the Au vacancy on (001) forms for under 0.15 eV, so in equilibrium this face wouldn't stay as it was cut.", "r²SCAN": 0.53, "PBEsol": 0.52, "RPBE": 0.41}, {"member": "(10-1)", "note": "Its cell has 76 sites. From the route's own lowest form its barrier is 0.14 eV in r²SCAN. The potential's search left paths untried or unsettled that might be lower. Its lowest form, or one on its route, disturbs atoms half a cell apart, and so feels its own image. A larger cell could change its energies by more than in our tests. A repeat in a wider cell, of 114 sites, gave no result, since even without the defect it has an unstable mode, which may be an error of the k-points or the functional. In r²SCAN the Al adatom on (10-1) forms for under 0.15 eV, so in equilibrium this face wouldn't stay as it was cut. In r²SCAN the Au adatom on (10-1) forms for under 0.15 eV, so in equilibrium this face wouldn't stay as it was cut.", "r²SCAN": 0.46, "PBEsol": 0.24, "RPBE": 0.37}], "agreement": {"margin": 0.05, "all methods": {"on_each_member's_sign": {"agree": 2, "disagree": 0}, "on_each_pair's_order": {"agree": 0, "disagree": 0, "too_close_to_tell": 1}}, "PBEsol against r²SCAN": {"on_each_member's_sign": {"agree": 2, "disagree": 0}, "on_each_pair's_order": {"agree": 1, "disagree": 0}, "mean_difference": -0.115, "mean_absolute_difference_as_percent_of_the_mean_size": 23.2, "mean_absolute_difference_in_changes_between_members_as_percent_of_their_mean_size": 300.0}, "RPBE against r²SCAN": {"on_each_member's_sign": {"agree": 2, "disagree": 0}, "on_each_pair's_order": {"agree": 0, "disagree": 0, "too_close_to_tell": 1}, "mean_difference": -0.105, "mean_absolute_difference_as_percent_of_the_mean_size": 21.2, "mean_absolute_difference_in_changes_between_members_as_percent_of_their_mean_size": 42.9}}}]}